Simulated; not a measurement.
{"formula": "MnV2O6", "space_group": "C2/c", "property": "surface energy and band edges", "of": {"face": "(1 1 0)", "termination": "O (out of VO), with V (out of VO) at 1.48 Å and 2 O at 1.65 Å beneath it as cut"}, "method": {"name": "r²SCAN+U (U = 1.7 eV on Mn and 1 eV on V) on a slab, with HSE06 for the band edges that are marked so", "program": "dft", "known_error": "Magnets with a gap are untested, and on ten faces of other crystals ionisation energies were on average 0.8 eV too low in r²SCAN and 0.4 eV off in HSE06, and up to 1.7 and 1.1 too low. No slab in those tests had a U."}, "notes": ["The slab was started in the crystal's magnetic order, and no other was tried at the face.", "The band edges are the crystal's own, and leave out the face's states in the gap.", "The moments are sizes, for each element's outermost atoms, however deep those lie. Each is within a sphere whose radius is about 0.4 of its atom's shortest bond, so a change in that bond at the face changes the value by that alone.", "The cut isn't flat, but goes round some atoms.", "The cut breaks 5.2 Mn–O (2.09 Å) bonds per nm², for the two new faces together.", "With a U, the d or f electrons at a face may have several states, and no other was sought.", "The slab is bare and stoichiometric. A learned potential (PET-OMat) chose its cut and starting positions, from which r²SCAN+U relaxed it, with its middle held. A reconstruction may have been missed.", "The remaining notes are on the crystal's structure and ground state.", "In our tests on oxides of divalent Mn or Ni, the gap in r²SCAN with a U was mostly too narrow, by up to 1.8 eV.", "r²SCAN+U can choose the wrong magnetic order, or give one to a crystal that really has none."], "structure": {"cell": {"a": 10.136, "b": 9.138, "c": 5.835, "beta": 110.81}, "sites": [["Mn", "4e", 0, 0.0896, 0.25], ["V", "8f", 0.2016, 0.4116, 0.244], ["O", "8f", 0.1206, 0.0765, 0.641], ["O", "8f", 0.1393, 0.4952, 0.9514], ["O", "8f", 0.1487, 0.24, 0.2211]], "relaxed_in": "r²SCAN+U (U = 1.7 eV on Mn and 1 eV on V)", "starting_structure": "a calculated one from the Materials Project", "slab": {"atoms": 54, "thickness_A": 19.7, "surface_cell": {"a": 5.84, "b": 6.82, "gamma": 74.7}}}, "values": {"surface_energy_J_per_m2": 0.38, "ionisation_energy_eV": 7.6, "electron_affinity_eV": 5.84, "ionisation_energy_hse06_eV": 8.17, "electron_affinity_hse06_eV": 5.51, "gap_at_face_eV": 1.66, "filled_surface_states_above_valence_top_eV": 0.1, "tensile_surface_stress_averaged_over_directions_N_per_m": 0.4, "outer_atoms_move_out_from_slab_middle_A": {"O": -0.06}, "moment_within_spheres_of_topmost_atoms_μB": {"Mn": 4.08}, "their_moment_within_spheres_in_the_crystal_μB": {"Mn": 4.11}}, "ground_state": {"method": "r²SCAN+U", "program": "dft", "energy_above_hull_meV_per_atom": 0, "magnetic_order": "ferromagnetic"}, "run_times": {"this_property": ["The learned potential PET-OMat, first guess at the structure, which DFT may not use (18 atoms): 14 s on 4 vCPUs (AMD EPYC).", "The learned potential PET-OMat, screening and relaxations of candidate slabs, 3 runs (at most 96 atoms): from 93 s (1 face) to 7.5 min (14 faces) on 16 vCPUs (AMD EPYC), summing to 11 min.", "r²SCAN+U relaxation in a fixed cell, 6 runs (spin-polarised, cell with vacuum): from 31 s (54 atoms, 9 k-points, 6 steps) to 1.8 min (90 atoms, 6 k-points, 6 steps) on 16 vCPUs, summing to 7.0 min.", "r²SCAN+U single point, 11 runs (spin-polarised): from 11 s (18 atoms, 72 k-points) to 1.8 min (54 atoms, 12 k-points, cell with vacuum) on 16 vCPUs, summing to 8.2 min.", "r²SCAN+U single point (18 atoms, 48 k-points, spin-polarised): 38 s on 4 vCPUs (Intel Xeon).", "r²SCAN+U single point with band energies, 3 runs (12 k-points, spin-polarised, cell with vacuum): from 1.8 min (54 atoms, bands at 29 k-points) to 4.5 min (90 atoms, bands at 22 k-points) on 16 vCPUs (Intel Xeon), summing to 11 min.", "r²SCAN+U single point with band energies (18 atoms, 36 k-points, bands at 1 k-point, spin-polarised): 19 s on 4 vCPUs (Intel Xeon).", "HSE06 single point with band energies (18 atoms, 36 k-points, bands at 5 k-points, spin-polarised): 50 s on 16 vCPUs (Intel Xeon).", "HSE06 single point, 3 runs (6 k-points, spin-polarised, cell with vacuum): from 2.6 min to 6.0 min (both of those: 54 atoms) on 16 vCPUs, summing to 12 min.", "Together these used 13 vCPU-hours.", "These runs were for 3 cuts of its faces together."]}}